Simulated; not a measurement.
{"formula": "Ag5OF4", "space_group": "I4/m", "property": "electric field gradients and quadrupole couplings", "method": {"name": "r²SCAN", "program": "dft", "known_error": "In our tests on 74 crystals, none a known magnet or with a U, 83 quadrupole couplings lay typically 10% from the measured ones, but small ones can be far off, and in four salts with nearly degenerate d orbitals Fe's Mössbauer splittings were mostly 1.6 to 3 times too large."}, "notes": ["The gradients are for atoms at rest. Vzz is the tensor's principal value of largest size. A coupling is the size of eQVzz/h, for the isotope's tabulated quadrupole moment Q (Stone, IAEA, INDC(NDS)-0833, 2021). A site's number counts its element's sites in the structure's order.", "The gradients are those of the magnetic state, whose order, uneven filling of the orbitals or slight distortion can give a site a gradient or an asymmetry that the structure's symmetry forbids. Where it makes a site's atoms differ, the largest is given. An NQR line leaves out the hyperfine field of that order, which would split it.", "The remaining notes are on the crystal's structure and ground state.", "Without a U, r²SCAN can turn an insulating oxide or halide with moments into a metal.", "r²SCAN can give a metal moments that are too large, or that the real one lacks, and can choose the wrong order."], "caution": "Some of these results are doubtful; see the notes after them.", "values": {"sites": {"Ag1": {"Vzz_1e21_V_per_m2": 2.91, "asymmetry": 0.0}, "Ag2": {"Vzz_1e21_V_per_m2": 4.47, "asymmetry": 0.78}, "O": {"Vzz_1e21_V_per_m2": -3.6, "asymmetry": 0.0, "Vzz_axis": "along c (towards a neighbouring Ag)", "isotope": "17O", "quadrupole_coupling_size_MHz": 2.23, "highest_NQR_line_MHz": 0.669}, "F": {"Vzz_1e21_V_per_m2": 1.95, "asymmetry": 0.93}}}, "structure": {"cell": {"a": 7.67, "c": 4.811}, "sites": [["Ag", "2a", 0, 0, 0], ["Ag", "8h", 0.2267, 0.3978, 0], ["O", "2b", 0, 0, 0.5], ["F", "8h", 0.0575, 0.6881, 0]], "relaxed_in": "r²SCAN", "starting_structure": "a calculated one from the Alexandria database"}, "ground_state": {"method": "r²SCAN", "program": "dft", "energy_above_hull_meV_per_atom": 41, "magnetic_order": "ferromagnetic", "kind_of_order_is_decided_in_this_method": false}, "notes_on_the_results": {"notes": ["By Löwdin's projections, O's p orbital along the axis of Vzz holds 1.73 electrons, and the two across it 1.65 each on average. These counts move charge from anions to cations, so they compare only between sites with like neighbours, and to about 0.03 electron. In our tests an imbalance of under 0.2 electron followed the gradient poorly.", "At Ag1, Ag2 and F, a coarser mesh of k-points may change the gradient by up to a quarter, or by 0.04 × 10²¹ V/m² where it is small.", "Where the asymmetry is near 1, Vzz's sign and axis say little.", "The remaining notes are on the crystal's structure and ground state.", "The magnetic order is undecided, since the lowest states are too close to rank with confidence."]}, "run_times": {"this_property": ["r²SCAN single point with electric field gradients, 2 runs (10 atoms, spin-polarised): 34 s (1,296 k-points) and 78 s (2,916 k-points) on 16 vCPUs (AMD EPYC).", "r²SCAN single point (10 atoms, 640 k-points, spin-polarised): 23 s on 16 vCPUs (AMD EPYC).", "Together these used 36 vCPU-minutes."]}}